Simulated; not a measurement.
{"formula": "MgSnN2", "space_group": "I-42d", "property": "point defect", "of": {"defect": "interstitial H"}, "method": {"name": "HSE06 supercell at one k-point, with the atoms held where r²SCAN left them after a search in PBEsol, and corrected for its size", "program": "VASP 6.6.1, with our DFT code for the band gap and the permittivities, and pydefect 0.10.1 for the correction", "known_error": "Hydrogen's levels were 0.09 eV from measured ones on average in eight semiconductors."}, "notes": ["Charges from +1 to −1 were calculated, in a supercell of 64 atoms whose images lie 9.7 Å apart. There, at one mean-value k-point, away from Γ, VASP relaxed eleven defect structures with PBEsol, and then, with r²SCAN, the best at each charge that the defect held. A relaxation stops, often at its first step in the second functional, once it is predicted to gain under 4 meV more in the first or 8 meV in the second, and that gain is counted. One that runs out of steps may have up to 50 meV left. The size correction (after Kumagai and Oba) uses a static permittivity of 9.3 to 10.2 by axis.", "Only its likeliest places were calculated, so a lower one may have been missed. Only the nearest neighbours are listed, so longer bonds may be left out.", "A shallow level's depth isn't the hybrid's own, since the model takes its mass and permittivity from the study in r²SCAN.", "The remaining notes are on the crystal's structure and ground state.", "The gap in r²SCAN is typically 20 to 30% too narrow, by our tests."], "caution": "Some of these results are doubtful; see the notes after them.", "values": {"host_band_gap_eV": 2.18, "stable_charges": [1, 0], "transition_levels": [{"charges": "+1/0", "above_valence_band_eV": 2.15, "below_conduction_band_eV": 0.03, "kind": "shallow donor"}]}, "structure": {"cell": {"a": 4.83, "c": 9.564}, "sites": [["Mg", "4a", 0, 0, 0], ["Sn", "4b", 0, 0, 0.5], ["N", "8d", 0.254, 0.25, 0.125]], "relaxed_in": "r²SCAN", "starting_structure": "a calculated one from the Open Quantum Materials Database"}, "ground_state": {"method": "r²SCAN", "program": "our DFT code", "energy_above_hull_meV_per_atom": 21, "magnetic_order": "none"}, "notes_on_the_results": {"notes": ["VASP then ran HSE06 on two of the defect's structures and on the perfect cell, with the atoms held. Those are the states that were stable in r²SCAN or might become so, and the hybrid hasn't tested any other charge. The valence-band top is the perfect cell's highest level, moved by r²SCAN's step from its k-point to the true top, and the gap of 2.2 eV is HSE06's by our DFT code. These values leave out spin–orbit coupling, which hardly changes the ground state's gap.", "As the Fermi level rises through the gap, the defect's charge goes from +1 to 0. (+1/0) is shallow: no deeper state of its electron was found, and a hydrogen-like model with a calculated band mass of 0.18 free-electron masses binds it by roughly 0.027 eV. No negative state was found to be stable in the gap.", "Counting from the valence-band top, the study from r²SCAN's energies, in the same gap, has (+1/0) shallow, about 0.027 eV from the conduction-band bottom by a hydrogen-like model.", "At a charge of +1, it has 1 N at 1.05 Å.", "In HSE06 some of the charge is in a band at a charge of 0, so that state is left out.", "These further numbers aren't settled. A state at a charge of 0 isn't counted, since some of the charge is in a band. If it is counted, then by HSE06's own states, at +1 and 0, (+1/0) lies 0.62 eV inside the conduction band. The energy of so spread an electron depends on the cell. At its one k-point, the perfect crystal's lowest empty level lies 1.00 eV above the conduction-band bottom, and the electron gains up to 0.15 eV by exchange with itself.", "The remaining notes are on the crystal's structure and ground state.", "The crystal lies 21 meV per atom above another structure of this formula, one from the Materials Project in space group Pna2_1."]}, "run_times": {"this_property": ["Our DFT code, HSE06 single point (8 atoms, 147 k-points): 7.6 min on 16 vCPUs (AMD EPYC).", "Our DFT code, r²SCAN single point with band energies (8 atoms, 6×6×6 k-mesh, bands at 4 k-points): 8 s on 4 vCPUs (AMD EPYC).", "Our DFT code, r²SCAN DFPT Γ-point phonons, permittivity and Born charges with their ground state (8 atoms, 200 k-points, further k-points of its own for the field's response): 28 s on 16 vCPUs (AMD EPYC).", "pydefect, finite-size charge corrections, 12 runs: 2 to 3 s each on 4 vCPUs, summing to 28 s.", "Its runs, timed or not, include those on the perfect crystal, and the semilocal search for the defect's structures."]}}